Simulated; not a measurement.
{"formula": "EuBi2O4I", "space_group": "P4/mmm", "property": "phonon spectrum", "method": {"name": "harmonic phonons by finite displacements in r²SCAN", "program": "The DFT code for the forces and phonopy 4.13 for the interpolation, with our own scripts for the force constants and sums", "known_error": "In our tests of r²SCAN on magnetic insulators, mostly with a U, the highest optical frequency at Γ, without any longitudinal shift, was typically 1% from the measured one and at worst 35% (17 crystals), and the entropy, which lacks the spins' part, up to 22% too low (4)."}, "notes": ["The force constants are from frozen waves at 8 distinct wavevectors, on a superlattice that is at least 7 Å across.", "Its magnetic state has less symmetry than its space group, as has any distortion that comes with it, which can split modes, and where it makes two kinds of one named point, the softer is listed.", "The LO–TO splitting is from Born charges and ε∞ found by perturbation theory with PBEsol+U, on the crystal as relaxed in PBEsol+U, with a U of 8.8 eV on Eu, so the longitudinal modes and the highest frequency are less sure than the rest.", "The sums over the modes are given whether or not the crystal survives to each temperature, and leave out anharmonicity, thermal expansion and the spins' part.", "An instability between the calculated wavevectors could be missed, as could a weak one to a uniform strain.", "The Debye temperature is that of a Debye spectrum with the same mean frequency, and can lie far from the usual one, which rests on the sound waves.", "Wavevectors q are in the reciprocal axes of the conventional cell.", "The vibrations are calculated without spin–orbit coupling, which can shift them with such heavy atoms.", "The remaining notes are on the crystal's structure and ground state.", "r²SCAN puts Eu's filled 4f levels too high, which narrows the gap of a compound of divalent Eu or closes it, and its volume can be 5% too small. It also binds trivalent Eu too weakly, by about 0.6 eV for each Eu atom beyond its usual error, in our test against measurement.", "Beside the open 4f shell of trivalent Ce, Eu or Yb, the gap in r²SCAN usually opens at the 4f levels, and was 4 to 8 times too narrow in our tests on five oxides.", "With spin–orbit coupling a gap in r²SCAN is usually too narrow, so it needn't be nearer the real one than the gap without.", "r²SCAN can choose the wrong magnetic order, or give one to a crystal that really has none."], "caution": "Some of these results are doubtful; see the notes after them.", "structure": {"cell": {"a": 3.944, "c": 9.708}, "sites": [["Eu", "1a", 0, 0, 0], ["Bi", "2h", 0.5, 0.5, 0.2568], ["O", "4i", 0, 0.5, 0.1462], ["I", "1b", 0, 0, 0.5]], "relaxed_in": "r²SCAN", "starting_structure": "a measured one from the Crystallography Open Database"}, "values": {"has_imaginary_modes": false, "highest_frequency_cm-1": 548, "optical_frequencies_at_gamma_cm-1": [55, 55, 56, 56, 69, 108, 108, 116, 186, 256, 256, 271, 272, 306, 392, 398, 426, 426, 429, 429, 512], "frequencies_at_zone_boundary_cm-1": {"Z": [23, 23, 40, 44, 44, 61, 61, 74, 108, 108, 121, 187, 254, 254, 272, 273, 306, 392, 426, 426, 429, 429, 495, 511], "X": [51, 59, 67, 68, 76, 84, 97, 98, 111, 139, 168, 172, 252, 355, 359, 360, 364, 364, 368, 387, 416, 462, 466, 474], "R": [51, 60, 67, 67, 83, 86, 89, 104, 111, 128, 172, 172, 253, 356, 361, 361, 361, 363, 368, 385, 419, 452, 465, 483], "M": [61, 94, 94, 100, 100, 110, 121, 123, 132, 132, 183, 183, 213, 245, 254, 263, 264, 265, 355, 356, 437, 506, 521, 548], "A": [62, 94, 94, 101, 101, 114, 116, 123, 131, 131, 183, 183, 214, 246, 254, 263, 264, 265, 355, 355, 441, 504, 528, 541]}, "dispersion_cm-1": {"(ζ, 0, 0)": {"ζ = 0": [0, 0, 0, 55, 56, 56, 66, 69, 108, 114, 116, 186, 256, 256, 271, 306, 392, 392, 398, 426, 426, 429, 487, 512], "ζ = 1/8": [20, 29, 45, 55, 59, 62, 71, 72, 108, 110, 128, 178, 267, 270, 281, 307, 385, 391, 399, 422, 426, 435, 489, 507], "ζ = 1/4*": [31, 47, 59, 63, 66, 78, 86, 94, 109, 112, 151, 171, 291, 294, 306, 320, 372, 376, 411, 417, 417, 441, 466, 497], "ζ = 3/8*": [51, 56, 65, 65, 66, 85, 93, 103, 110, 131, 167, 168, 266, 330, 338, 345, 366, 368, 392, 402, 419, 455, 461, 483], "ζ = 1/2": [51, 59, 67, 68, 76, 84, 97, 98, 111, 139, 168, 172, 252, 355, 359, 360, 364, 364, 368, 387, 416, 462, 466, 474]}, "(ζ, ζ, 0)": {"ζ = 0": [0, 0, 0, 55, 56, 56, 66, 69, 108, 114, 116, 186, 256, 256, 271, 306, 392, 392, 398, 426, 426, 429, 487, 512], "ζ = 1/8*": [12, 38, 60, 61, 66, 69, 78, 83, 101, 121, 132, 176, 256, 268, 304, 312, 384, 390, 406, 408, 413, 442, 480, 510], "ζ = 1/4*": [52, 65, 68, 76, 79, 92, 97, 101, 117, 150, 153, 163, 250, 263, 293, 325, 353, 358, 388, 401, 411, 472, 477, 523], "ζ = 3/8*": [61, 88, 91, 91, 92, 95, 112, 122, 122, 148, 174, 175, 233, 259, 274, 279, 285, 295, 367, 375, 429, 496, 509, 540], "ζ = 1/2": [61, 94, 94, 100, 100, 110, 121, 123, 132, 132, 183, 183, 213, 245, 254, 263, 264, 265, 355, 356, 437, 506, 521, 548]}, "(0, 0, ζ)": {"ζ = 0": [0, 0, 0, 55, 55, 56, 56, 89, 108, 108, 116, 188, 256, 256, 271, 272, 306, 392, 426, 426, 429, 429, 505, 512], "ζ = 1/8*": [8, 8, 13, 52, 52, 58, 58, 87, 108, 108, 117, 188, 256, 256, 271, 272, 306, 392, 426, 426, 429, 429, 503, 512], "ζ = 1/4*": [15, 15, 26, 49, 49, 59, 59, 82, 108, 108, 119, 187, 255, 255, 272, 272, 306, 392, 426, 426, 429, 429, 499, 512], "ζ = 3/8*": [20, 20, 36, 45, 45, 60, 60, 77, 108, 108, 120, 187, 254, 255, 272, 273, 306, 392, 426, 426, 429, 429, 496, 511], "ζ = 1/2": [23, 23, 40, 44, 44, 61, 61, 74, 108, 108, 121, 187, 254, 254, 272, 273, 306, 392, 426, 426, 429, 429, 495, 511]}}, "density_of_states": {"bin_width_cm-1": 40, "percent_of_modes": [2, 16, 20, 6, 6, 0, 8, 7, 6, 10, 7, 5, 5, 1]}, "mean_frequency_cm-1": 238, "mean_frequency_by_element_cm-1": {"Eu": 135, "Bi": 108, "O": 370, "I": 71}, "debye_temperature_of_the_mean_frequency_K": 456, "widest_gap_cm-1": 25, "branch_groups": [{"branches": 12, "range_cm-1": [0, 188], "kinetic_energy_percent": {"Bi": 48, "I": 25, "Eu": 24}}, {"branches": 12, "range_cm-1": [213, 548], "kinetic_energy_percent": {"O": 98}}], "zero_point_energy_meV_per_atom": 44.2, "vibrational_free_energy_meV_per_atom": {"50 K": 44, "100 K": 40, "200 K": 23, "298 K": -4, "600 K": -125, "1000 K": -343}, "vibrational_entropy_J_per_K_mol_atoms": {"50 K": 4.1, "100 K": 10.7, "200 K": 21.6, "298 K": 29.8, "600 K": 45.9, "1000 K": 58.4}, "isochoric_heat_capacity_J_per_K_mol_atoms": {"50 K": 6.9, "100 K": 12.4, "200 K": 18.9, "298 K": 21.7, "600 K": 24.0, "1000 K": 24.6}, "isochoric_specific_heat_at_298_K_J_per_g_K": 0.228, "mean_on_site_force_constant_N_per_m": {"Eu": 192, "Bi": 190, "O": 137, "I": 41}, "rms_displacement_along_one_axis_at_298_K_Å": null, "rms_displacement_along_one_axis_at_0_K_Å": null, "rms_displacement_by_axis_at_298_K_Å": null}, "ground_state": {"method": "r²SCAN", "program": "dft", "energy_above_hull_meV_per_atom": 0, "magnetic_order": "antiferromagnetic"}, "notes_on_the_results": {"notes": ["No mode is imaginary at the wavevectors that were calculated. Between them the interpolation dips to 8i cm⁻¹ in a few modes, which is probably its own error. Calculated directly at q = (1/8, 0, 0), where it gave 6i, the lowest mode is 20 cm⁻¹.", "The optical frequencies at Γ are without the shift of the longitudinal modes, which takes none above the highest.", "The zone's boundary is listed only where a wave doubles the cell. The softest mode there has 69% of its kinetic energy on Bi and 23% on Eu, and moves the atoms mostly perpendicular to c.", "The displacements are unsettled and may be far off, and the sums at 50 to 200 K are less sure than the rest, since they rest on the longest waves, which the interpolation makes too soft.", "The forces are those of its calculated antiferromagnetic order at 0 K.", "The dispersion's lines are in the reciprocal axes of the conventional cell, and run from Γ up to the wave that doubles the primitive cell. A point with * is interpolated, which is least sure for the lowest branches, and can make a real mode imaginary. At ζ = 0 the longitudinal modes have their shift for that direction. On a superlattice under 10 Å across, a low mode with * can be off by half or more, as one was in our test of HfVGe. The moments make some equivalent directions unlike. Each line is only one of those, and its indices don't say which. Here the interpolation may well make the lowest modes too soft.", "The remaining notes are on the crystal's structure and ground state.", "Its Eu has a moment of about 6 μB, which marks it as trivalent, or nearly so. The real trivalent ion has no moment in its ground state, since its orbital moment, which is left out here, cancels its spin. r²SCAN also puts its one empty majority-spin 4f level at or just above the Fermi level, which closes any real gap or makes it far too narrow."]}, "run_times": {"this_property": ["r²SCAN single point, 42 runs (spin-polarised): from 22 s (16 atoms, 240 k-points) to 9.3 min (128 atoms, 24 k-points) on 16 vCPUs (AMD EPYC), summing to 67 min.", "r²SCAN single point, 3 runs (128 atoms, 24 k-points, spin-polarised): 4.8 to 5.5 min each on 32 vCPUs (AMD EPYC), summing to 16 min.", "PBEsol+U single point, 4 runs (16 atoms, spin-polarised): from 8 s (16 k-points, light settings) to 15 s (36 k-points) on 4 vCPUs (AMD EPYC), summing to 46 s.", "PBEsol+U search for the lowest filling of the orbitals, 2 runs (16 atoms, 8 k-points, spin-polarised, light settings): 7 to 43 s each on 4 vCPUs (AMD EPYC).", "PBEsol+U relaxation, 2 runs (16 atoms, spin-polarised): 12 s (126 k-points, 2 steps) and 16 s (36 k-points, 6 steps) on 16 vCPUs (AMD EPYC).", "PBEsol+U single point with band energies, 2 runs (16 atoms, 126 k-points, spin-polarised): 20 s (bands at 65 k-points) and 20 s (bands at 33 k-points) on 16 vCPUs (AMD EPYC).", "PBEsol+U DFPT permittivity and Born charges with their ground state (16 atoms, 72 k-points, 200-point k-mesh for the density and further k-points of its own for the field's response, spin-polarised): 3.6 min on 16 vCPUs (AMD EPYC).", "phonopy, phonon spectrum and thermal properties from given force constants (8 atoms): 2 s on 4 vCPUs (AMD EPYC).", "phonopy, phonon density of states from given force constants (8 atoms): 2 s on 4 vCPUs (AMD EPYC).", "phonopy, phonon dispersion from given force constants (8 atoms): 2 s on 4 vCPUs (AMD EPYC).", "Together these used 28 vCPU-hours."]}}